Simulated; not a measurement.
{"formula": "Ba3MgRuIrO9", "space_group": "P-3m1", "property": "Mössbauer parameters", "of": {"nucleus": "99Ru"}, "method": {"name": "r²SCAN", "program": "dft", "known_error": "In our tests its isomer shifts missed 11 measured ones by 0.06 mm/s on average, of a range of 1.9."}, "notes": ["The parameters are for atoms at rest. Velocities are for the γ ray of 89.4 keV. The coupling is eQVzz, for the excited level's tabulated quadrupole moment Q of +231 mb (Stone, IAEA, INDC(NDS)-0833, 2021).", "The hyperfine field rests on the calculated magnetic order, leaves out its orbital and dipolar parts, which can be as large, and isn't given as a value. In our tests on two oxides, with parallel spins, it was 0.9 and 2.9 times the measured one.", "The isomer shift is against Ru metal, from the density at the nucleus by a straight line that is fitted to the measured shifts of 11 sites. Four of those are complex ions, which we calculated in salts of our own choice. We haven't compared this nucleus's calculated couplings with measured ones.", "Spin–orbit coupling is left out, which can move the gradients at and beside Ir. In our tests it moved some heavy elements' by next to nothing, and Bi's in Bi₂Se₃ by over half.", "The gradients are those of the magnetic state, whose order, uneven filling of the orbitals or slight distortion can give a site a gradient or an asymmetry that the structure's symmetry forbids.", "The gradient at Ru depends on how its open d shell is filled, which spin–orbit coupling, left out here, can change. In our tests on four salts of Fe with nearly degenerate d orbitals, the splittings were mostly 1.6 to 3 times too large.", "The remaining notes are on the crystal's structure and ground state.", "With spin–orbit coupling a gap in r²SCAN is usually too narrow, so it needn't be nearer the real one than the gap without.", "The magnetic orders were compared without spin–orbit coupling, which is strong on Ru and Ir, and can change which is lowest.", "r²SCAN can choose the wrong magnetic order, or give one to a crystal that really has none."], "caution": "The crystal's structure or ground state is in some doubt; see the notes after the results.", "values": {"sites": {"Ru": {"isomer_shift_mm_per_s": 0.03, "quadrupole_coupling_mm_per_s": -0.07, "Vzz_1e21_V_per_m2": -0.86, "asymmetry": 0.42, "Vzz_axis": "at 34° to its shortest bond (to O)", "contact_hyperfine_field_T": null}}}, "structure": {"cell": {"a": 5.773, "c": 14.212}, "sites": [["Ba", "2c", 0, 0, 0.2488], ["Ba", "2d", "1/3", "2/3", 0.0883], ["Ba", "2d", "1/3", "2/3", 0.41], ["Mg", "1a", 0, 0, 0], ["Mg", "1b", 0, 0, 0.5], ["Ru", "2d", "1/3", "2/3", 0.6531], ["Ir", "2d", "1/3", "2/3", 0.8448], ["O", "6i", 0.1717, 0.8283, 0.583], ["O", "6i", 0.1709, 0.8291, 0.9181], ["O", "6i", 0.484, 0.516, 0.7498]], "relaxed_in": "r²SCAN", "starting_structure": "a calculated one from the Materials Project"}, "ground_state": {"method": "r²SCAN", "program": "dft", "energy_above_hull_meV_per_atom": 3, "magnetic_order": "antiferromagnetic"}, "notes_on_the_results": {"notes": ["At Ru the calculation gives a contact hyperfine field of size 47.0 T.", "By Löwdin's projections, Ru's d orbitals hold 6.05 electrons, and dxy + dx²−y² − (dxz + dyz)/2 − dz² is 0.00, with z along the axis of Vzz. These counts move charge from anions to cations, so they compare only between sites with like neighbours, and to about 0.03 electron. A positive imbalance makes Vzz more positive, but uneven p orbitals, which aren't counted, often outweigh it.", "The remaining notes are on the crystal's structure and ground state.", "In its magnetic order, a distortion strains the crystal by up to 0.4% and shifts atoms by up to 0.02 Å, which is averaged out in the structure that is given.", "Without a U, the gap in r²SCAN of a compound with moments on an open d shell can be several times too narrow."]}, "run_times": {"this_property": ["r²SCAN single point with electric field gradients (60 atoms, 64 k-points, spin-polarised): 2.4 min on 16 vCPUs (AMD EPYC).", "r²SCAN single point (60 atoms, 64 k-points, spin-polarised): 3.8 min on 16 vCPUs (AMD EPYC).", "Together these used 1.7 vCPU-hours."]}}